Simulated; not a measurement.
{"material": "LaPd₃ on InAlAs₂(110)", "family": "metallic compounds on III–V and II–VI semiconductors", "design": {"semiconductor": "InAlAs2", "face": "(110)", "contact": "LaPd3"}, "name": "LaPd₃ on InAlAs₂(110)", "semiconductor": "InAlAs2", "semiconductor_face": "(110)", "contact": "LaPd3", "contact_structure": "relaxed from COD 1523422", "contact_space_group": "Pm-3m", "spin": "none, so any magnetic order is left out", "terminating_element": null, "segregated_element": null, "method": "Periodic cells of alternating semiconductor and contact, each with two interfaces and its own orientation of the contact, which takes the strain. The learned potential PET-MAD chose each cell's endings and arrangement. Our DFT code then relaxed all but the semiconductor's middle in r²SCAN (with that build's own PAW datasets, at 480 eV). That build's own runs of the bulk crystals set its energies and levels against tables of the crystals' lattices, energies of formation and HSE06 band edges. Those tables and the comparison with measurements were made beforehand, with older builds of our DFT code. A barrier joins r²SCAN's Fermi level to the bulk's HSE06 band edges through the electrostatic potential in that middle, with spin–orbit coupling in the valence edge. It and the interface energy are means of the cell's two interfaces. The interface energy is against the bulk semiconductor and the strained contact, whose strain energy is the learned potential's, at the chemical potentials given, which are in the middle of any range that is left free, and against the pure element for any added atoms. That with no reservoir has each cell at the potentials that favour it least, of those that the two crystals allow with the difference between the two mixed elements held as given. A relaxation has settled once its forces are under 0.12 eV/Å and the next step promises under 0.03 eV, or once they are under 0.35 eV/Å and two steps have gained under 0.03 eV.", "check_against_measurements": {"summary": "This method failed its comparison with measurements on such contacts. Against 47 published barriers of cleanly laid contacts on III–V crystals, nearly all pure metals and two on an antimony-covered face, it was 0.30 eV off (root mean square), and 0.19 eV too low on average. The difference between two contacts on one crystal was 0.22 eV off, which is worse than the 0.17 eV of predicting none, though the difference between two semiconductors under one metal did beat that. These compounds, the ordered alloys and interface energies are unchecked. So these values are this method's, and aren't known to be a real contact's.", "properties": {}}, "notes": ["arsenic's chemical potential is against its layers as r²SCAN relaxed them, which lie much further apart than in grey arsenic", "every interface is clean and at 0 K; the search lets the outer 3 to 4 Å of each crystal mix, which for a reactive metal can take up most or all of the contact, as that may be only 11 Å thick", "the search is short and can miss the lowest arrangement, and the barriers have no image lowering or band bending", "the k-mesh is shifted to leave out the zone's centre, so states at a band's very edge aren't sampled; a negative barrier means that the Fermi level lies in the band, and its size is rough", "VASP supplied the band edges' small steps from the k-mesh to the true extrema, and the spin–orbit shift", "the two mixed elements' chemical potentials differ as the energies of formation of InAs and AlAs do, or as nearly as the contact allows", "InAlAs₂ is an ordered crystal, which stands for the alloy with equal parts"], "caution": "Some of these results are doubtful; see the notes after them.", "electron_barrier_eV": 0.73, "hole_barrier_eV": 0.63, "hse06_band_gap_eV": 1.36, "interface_energy_J_per_m2": -0.02, "interface_energy_with_no_reservoir_J_per_m2": 0.68, "values_are": "means over the cells", "cells_without_a_result": 0, "barrier_standard_error_eV": 0.13, "barrier_standard_error_is": "from these cells' scatter", "chemical_potentials_against_the_elements_eV": {"In": -0.37, "Al": -0.85, "As": -0.37, "La": -1.66, "Pd": -0.55}, "cells": [{"contact_face": "(110)", "contact_strains_percent": [-0.7, -1.1], "area_angstrom2": 49.0, "formula": "Al12As24In12La10Pd22", "electron_barrier_eV": 0.98, "hole_barrier_eV": 0.38, "interface_energy_J_per_m2": -0.05, "rough_electron_barriers_at_the_semiconductors_upper_and_lower_faces_from_the_field_in_its_middle_eV": [1.08, 0.87], "k_mesh": [4, 4, 1], "largest_force_eV_per_angstrom": 0.058, "relaxation_settled": true, "thickest_mixed_layer_angstrom": 0.4, "contact_atoms": 32, "contact_atoms_over_3.6_angstrom_from_the_semiconductors": 20, "structure_from_the_learned_potential": {"lattice_angstrom": [[4.156, 5.901, 0.0], [-4.156, 5.901, 0.0], [-2.081, 2.774, 37.531]], "species": ["Pd", "Pd", "La", "La", "Pd", "Pd", "Pd", "Pd", "Al", "Al", "La", "La", "As", "As", "As", "As", "In", "In", "Al", "Al", "As", "As", "As", "As", "In", "In", "Al", "As", "Al", "As", "As", "As", "In", "In", "Al", "As", "Al", "As", "As", "As", "In", "In", "Al", "As", "Al", "As", "As", "As", "In", "In", "Al", "Al", "As", "As", "As", "As", "La", "La", "In", "In", "Pd", "Pd", "Pd", "Pd", "La", "La", "Pd", "Pd", "Pd", "Pd", "Pd", "Pd", "Pd", "Pd", "La", "La", "Pd", "Pd", "Pd", "Pd"], "cartesian_positions_angstrom": [[-2.078, 4.678, -15.762], [2.077, 4.678, -15.762], [2.074, 7.624, -15.647], [-2.081, 7.624, -15.646], [-0.005, 3.369, -14.394], [-0.005, 9.272, -14.393], [-0.004, 11.884, -14.379], [-0.004, 5.981, -14.378], [0.004, 7.638, -12.603], [0.003, 1.736, -12.603], [2.075, 4.668, -12.319], [-2.081, 4.668, -12.318], [-2.075, 7.555, -11.305], [2.081, 7.555, -11.305], [0.003, 10.576, -9.508], [0.003, 4.674, -9.508], [-2.078, 8.976, -9.091], [2.078, 8.976, -9.09], [0.004, 11.764, -7.335], [0.004, 5.863, -7.335], [-2.073, 7.199, -7.211], [2.082, 7.199, -7.211], [-0.0, 10.455, -5.194], [-0.0, 4.554, -5.194], [2.078, 2.951, -5.194], [2.078, 8.852, -5.194], [4.156, 5.901, -3.117], [-2.078, 7.249, -3.117], [-0.0, 5.901, -3.117], [2.078, 7.249, -3.117], [-0.0, 10.455, -1.039], [-0.0, 4.554, -1.039], [2.078, 2.951, -1.039], [2.078, 8.852, -1.039], [4.156, 5.901, 1.039], [-2.078, 7.249, 1.039], [-0.0, 5.901, 1.039], [2.078, 7.249, 1.039], [-0.0, 10.455, 3.117], [-0.0, 4.554, 3.117], [2.078, 2.951, 3.117], [2.078, 8.852, 3.117], [4.156, 5.901, 5.194], [-2.078, 7.249, 5.194], [-0.0, 5.901, 5.194], [2.078, 7.249, 5.194], [-0.001, 4.472, 7.163], [-0.0, 10.374, 7.164], [2.076, 8.766, 7.408], [-2.08, 8.766, 7.408], [-0.004, 11.783, 9.134], [-0.004, 5.881, 9.134], [2.074, 7.231, 9.603], [-2.081, 7.231, 9.602], [-0.008, 4.224, 10.895], [-0.007, 10.13, 10.899], [-0.011, 7.448, 12.322], [-0.011, 1.544, 12.323], [2.068, 4.523, 12.399], [-2.084, 4.523, 12.401], [-2.082, 6.16, 14.433], [2.074, 8.759, 14.438], [-2.083, 8.763, 14.439], [2.071, 6.157, 14.435], [-0.006, 10.41, 15.677], [-0.007, 4.509, 15.68], [-0.003, 1.56, 15.807], [-0.003, 7.463, 15.807], [-2.083, 5.948, 17.305], [2.072, 5.948, 17.306], [2.073, 8.963, 17.313], [-2.083, 8.963, 17.314], [-0.003, 10.403, 18.781], [-0.003, 4.502, 18.782], [-0.006, 7.451, 18.783], [-0.006, 1.55, 18.782], [2.071, 8.954, 20.256], [-2.084, 8.954, 20.256], [2.073, 5.941, 20.256], [-2.083, 5.941, 20.256]]}, "structure_relaxed_in_r2scan": {"lattice_angstrom": [[4.156, 5.901, 0.0], [-4.156, 5.901, 0.0], [-2.082, 2.782, 37.608]], "species": ["Pd", "Pd", "La", "La", "Pd", "Pd", "Pd", "Pd", "Al", "Al", "La", "La", "As", "As", "As", "As", "In", "In", "Al", "Al", "As", "As", "As", "As", "In", "In", "Al", "As", "Al", "As", "As", "As", "In", "In", "Al", "As", "Al", "As", "As", "As", "In", "In", "Al", "As", "Al", "As", "As", "As", "In", "In", "Al", "Al", "As", "As", "As", "As", "La", "La", "In", "In", "Pd", "Pd", "Pd", "Pd", "La", "La", "Pd", "Pd", "Pd", "Pd", "Pd", "Pd", "Pd", "Pd", "La", "La", "Pd", "Pd", "Pd", "Pd"], "cartesian_positions_angstrom": [[-2.078, 4.68, -15.825], [2.078, 4.68, -15.825], [2.077, 7.625, -15.679], [-2.078, 7.625, -15.679], [-0.0, 3.374, -14.427], [-0.0, 9.276, -14.427], [-0.0, 11.888, -14.407], [-0.0, 5.986, -14.407], [-0.0, 7.645, -12.616], [-0.0, 1.743, -12.616], [2.077, 4.67, -12.265], [-2.079, 4.67, -12.265], [-2.078, 7.557, -11.31], [2.078, 7.557, -11.31], [0.002, 10.564, -9.5], [0.002, 4.663, -9.5], [-2.076, 8.963, -9.076], [2.08, 8.963, -9.076], [0.002, 11.757, -7.333], [0.002, 5.855, -7.333], [-2.076, 7.19, -7.207], [2.08, 7.19, -7.207], [0.0, 10.455, -5.194], [0.0, 4.554, -5.194], [2.078, 2.951, -5.194], [2.078, 8.852, -5.194], [4.156, 5.901, -3.117], [-2.078, 7.249, -3.117], [0.0, 5.901, -3.117], [2.078, 7.249, -3.117], [0.0, 10.455, -1.039], [0.0, 4.554, -1.039], [2.078, 2.951, -1.039], [2.078, 8.852, -1.039], [4.156, 5.901, 1.039], [-2.078, 7.249, 1.039], [0.0, 5.901, 1.039], [2.078, 7.249, 1.039], [0.0, 10.455, 3.117], [0.0, 4.554, 3.117], [2.078, 2.951, 3.117], [2.078, 8.852, 3.117], [4.156, 5.901, 5.194], [-2.078, 7.249, 5.194], [0.0, 5.901, 5.194], [2.078, 7.249, 5.194], [-0.002, 4.461, 7.154], [-0.002, 10.363, 7.154], [2.076, 8.762, 7.39], [-2.08, 8.762, 7.39], [-0.003, 11.775, 9.108], [-0.003, 5.873, 9.108], [2.075, 7.24, 9.576], [-2.081, 7.24, 9.576], [-0.006, 4.262, 10.921], [-0.006, 10.164, 10.922], [-0.008, 7.41, 12.205], [-0.008, 1.509, 12.206], [2.071, 4.51, 12.446], [-2.084, 4.51, 12.447], [-2.084, 6.164, 14.46], [2.072, 8.756, 14.475], [-2.084, 8.757, 14.475], [2.072, 6.163, 14.46], [-0.005, 10.404, 15.699], [-0.006, 4.502, 15.7], [-0.005, 1.552, 15.863], [-0.005, 7.454, 15.863], [-2.083, 5.948, 17.334], [2.073, 5.948, 17.334], [2.072, 8.966, 17.345], [-2.083, 8.966, 17.345], [-0.005, 10.407, 18.817], [-0.005, 4.506, 18.817], [-0.005, 7.454, 18.813], [-0.005, 1.552, 18.813], [2.073, 8.961, 20.297], [-2.083, 8.961, 20.297], [2.072, 5.952, 20.293], [-2.083, 5.952, 20.293]]}}, {"contact_face": "(100)", "contact_strains_percent": [4.9, -0.7], "area_angstrom2": 73.6, "formula": "Al15As36In17La16Pd38", "electron_barrier_eV": 0.54, "hole_barrier_eV": 0.82, "interface_energy_J_per_m2": -0.1, "k_mesh": [4, 2, 1], "largest_force_eV_per_angstrom": 0.106, "relaxation_settled": true, "thickest_mixed_layer_angstrom": 3.2, "contact_atoms": 54, "contact_atoms_over_3.6_angstrom_from_the_semiconductors": 24, "structure_from_the_learned_potential": {"lattice_angstrom": [[0.0, 5.901, 0.0], [-12.467, 0.0, 0.0], [-0.743, -0.575, 38.194]], "species": ["Pd", "Pd", "Pd", "Pd", "Pd", "Pd", "Pd", "Pd", "As", "As", "As", "Pd", "La", "La", "La", "La", "Pd", "As", "In", "In", "As", "As", "In", "Al", "Al", "Al", "As", "As", "As", "As", "As", "As", "In", "In", "In", "Al", "As", "Al", "As", "Al", "As", "As", "As", "As", "In", "In", "In", "Al", "As", "Al", "As", "Al", "As", "As", "As", "As", "In", "In", "In", "Al", "As", "Al", "As", "Al", "As", "As", "As", "As", "In", "In", "In", "Al", "Al", "As", "Al", "As", "As", "In", "Pd", "As", "As", "In", "La", "La", "La", "La", "Pd", "Pd", "Pd", "As", "Pd", "Pd", "Pd", "Pd", "Pd", "Pd", "Pd", "Pd", "La", "La", "La", "La", "Pd", "Pd", "Pd", "Pd", "Pd", "Pd", "Pd", "Pd", "Pd", "Pd", "Pd", "Pd", "La", "La", "La", "La", "Pd", "Pd", "Pd", "Pd"], "cartesian_positions_angstrom": [[-11.914, 4.337, -14.506], [-11.989, 7.278, -14.496], [-8.829, 4.342, -14.509], [-8.756, 7.271, -14.5], [-2.68, 7.187, -14.312], [-5.617, 7.185, -14.313], [-2.693, 4.381, -14.312], [-5.606, 4.378, -14.313], [-10.376, 5.851, -13.134], [-1.015, 2.891, -13.121], [-7.279, 2.888, -13.114], [-4.147, 5.718, -12.228], [-10.372, 2.89, -12.243], [-1.044, 5.847, -11.956], [-7.249, 5.842, -11.947], [-4.144, 2.738, -12.153], [-10.377, 5.359, -10.688], [-4.156, 4.721, -9.767], [-2.058, 2.668, -9.647], [-6.245, 2.661, -9.65], [-0.101, 4.603, -9.314], [-8.195, 4.595, -9.306], [-10.386, 3.302, -8.739], [-4.151, 5.841, -7.396], [-0.104, 5.915, -7.228], [-8.2, 5.916, -7.226], [-2.129, 1.39, -7.306], [-6.173, 1.387, -7.309], [-10.385, 1.239, -7.239], [-8.311, 4.554, -5.194], [-4.156, 4.554, -5.194], [-0.0, 4.554, -5.194], [-10.389, 2.951, -5.194], [-6.233, 2.951, -5.194], [-2.078, 2.951, -5.194], [-8.311, 0.0, -3.117], [-10.389, 1.348, -3.117], [-4.156, 0.0, -3.117], [-6.233, 1.348, -3.117], [-0.0, 0.0, -3.117], [-2.078, 1.348, -3.117], [-8.311, 4.554, -1.039], [-4.156, 4.554, -1.039], [-0.0, 4.554, -1.039], [-10.389, 2.951, -1.039], [-6.233, 2.951, -1.039], [-2.078, 2.951, -1.039], [-8.311, 0.0, 1.039], [-10.389, 1.348, 1.039], [-4.156, 0.0, 1.039], [-6.233, 1.348, 1.039], [-0.0, 0.0, 1.039], [-2.078, 1.348, 1.039], [-8.311, 4.554, 3.117], [-4.156, 4.554, 3.117], [-0.0, 4.554, 3.117], [-10.389, 2.951, 3.117], [-6.233, 2.951, 3.117], [-2.078, 2.951, 3.117], [-8.311, 0.0, 5.194], [-10.389, 1.348, 5.194], [-4.156, 0.0, 5.194], [-6.233, 1.348, 5.194], [-0.0, 0.0, 5.194], [-2.078, 1.348, 5.194], [-8.339, 4.527, 7.225], [-4.2, 4.551, 7.279], [-12.419, 4.546, 7.251], [-2.072, 2.998, 7.253], [-6.264, 2.919, 7.282], [-10.386, 2.87, 7.365], [-12.301, 5.959, 9.263], [-4.18, 5.916, 9.333], [-2.043, 1.265, 9.255], [-8.447, 5.854, 9.287], [-6.334, 1.287, 9.449], [-10.334, 1.517, 9.678], [-7.1, 3.415, 10.792], [-9.553, 4.471, 11.038], [-12.155, 4.562, 11.268], [-4.361, 4.494, 11.322], [-1.914, 2.762, 11.333], [-11.147, 2.145, 12.954], [-4.843, 2.221, 13.275], [-7.98, 5.288, 13.332], [-1.82, 5.284, 13.437], [-11.104, 5.173, 13.499], [-4.899, 5.26, 13.65], [-1.779, 2.235, 13.907], [-7.986, 2.324, 14.338], [-9.72, 3.775, 15.437], [-9.703, 0.756, 15.434], [-6.298, 3.786, 15.539], [-6.335, 0.772, 15.559], [-0.116, 3.747, 15.479], [-0.09, 0.747, 15.482], [-3.4, 3.755, 15.559], [-3.417, 0.769, 15.593], [-8.018, 5.2, 17.529], [-4.86, 2.265, 17.656], [-1.75, 5.201, 17.552], [-11.142, 2.261, 17.578], [-8.002, 2.255, 17.571], [-4.9, 5.212, 17.656], [-1.752, 2.252, 17.513], [-11.098, 5.209, 17.618], [-6.452, 0.783, 19.647], [-3.309, 3.73, 19.661], [-0.264, 0.784, 19.625], [-9.51, 3.73, 19.615], [-9.505, 0.783, 19.612], [-6.451, 3.733, 19.649], [-3.309, 0.787, 19.663], [-0.258, 3.731, 19.631], [-7.94, 5.203, 21.682], [-4.89, 2.256, 21.737], [-1.83, 5.203, 21.703], [-11.113, 2.249, 21.6], [-7.993, 2.259, 21.682], [-4.886, 5.207, 21.742], [-1.773, 2.26, 21.693], [-11.111, 5.216, 21.584]]}, "structure_relaxed_in_r2scan": {"lattice_angstrom": [[0.0, 5.901, 0.0], [-12.467, 0.0, 0.0], [-0.74, -0.617, 38.22]], "species": ["Pd", "Pd", "Pd", "Pd", "Pd", "Pd", "Pd", "Pd", "As", "As", "As", "Pd", "La", "La", "La", "La", "Pd", "As", "In", "In", "As", "As", "In", "Al", "Al", "Al", "As", "As", "As", "As", "As", "As", "In", "In", "In", "Al", "As", "Al", "As", "Al", "As", "As", "As", "As", "In", "In", "In", "Al", "As", "Al", "As", "Al", "As", "As", "As", "As", "In", "In", "In", "Al", "As", "Al", "As", "Al", "As", "As", "As", "As", "In", "In", "In", "Al", "Al", "As", "Al", "As", "As", "In", "Pd", "As", "As", "In", "La", "La", "La", "La", "Pd", "Pd", "Pd", "As", "Pd", "Pd", "Pd", "Pd", "Pd", "Pd", "Pd", "Pd", "La", "La", "La", "La", "Pd", "Pd", "Pd", "Pd", "Pd", "Pd", "Pd", "Pd", "Pd", "Pd", "Pd", "Pd", "La", "La", "La", "La", "Pd", "Pd", "Pd", "Pd"], "cartesian_positions_angstrom": [[-11.896, 4.369, -14.507], [-11.939, 7.294, -14.516], [-8.861, 4.362, -14.501], [-8.819, 7.301, -14.515], [-2.697, 7.182, -14.314], [-5.588, 7.181, -14.316], [-2.694, 4.412, -14.334], [-5.594, 4.407, -14.335], [-10.376, 5.889, -13.057], [-1.056, 2.888, -13.218], [-7.23, 2.88, -13.209], [-4.145, 5.691, -12.133], [-10.379, 2.924, -12.285], [-1.035, 5.848, -11.988], [-7.256, 5.843, -11.988], [-4.146, 2.742, -12.162], [-10.386, 5.245, -10.623], [-4.15, 4.681, -9.745], [-2.002, 2.614, -9.694], [-6.296, 2.625, -9.692], [-0.115, 4.635, -9.316], [-8.19, 4.637, -9.316], [-10.386, 3.338, -8.662], [-4.151, 5.842, -7.42], [-0.12, 5.925, -7.235], [-8.187, 5.927, -7.234], [-2.132, 1.399, -7.298], [-6.172, 1.398, -7.301], [-10.387, 1.238, -7.234], [-8.311, 4.554, -5.194], [-4.156, 4.554, -5.194], [0.0, 4.554, -5.194], [-10.389, 2.951, -5.194], [-6.233, 2.951, -5.194], [-2.078, 2.951, -5.194], [-8.311, 0.0, -3.117], [-10.389, 1.348, -3.117], [-4.156, 0.0, -3.117], [-6.233, 1.348, -3.117], [0.0, 0.0, -3.117], [-2.078, 1.348, -3.117], [-8.311, 4.554, -1.039], [-4.156, 4.554, -1.039], [0.0, 4.554, -1.039], [-10.389, 2.951, -1.039], [-6.233, 2.951, -1.039], [-2.078, 2.951, -1.039], [-8.311, 0.0, 1.039], [-10.389, 1.348, 1.039], [-4.156, 0.0, 1.039], [-6.233, 1.348, 1.039], [0.0, 0.0, 1.039], [-2.078, 1.348, 1.039], [-8.311, 4.554, 3.117], [-4.156, 4.554, 3.117], [0.0, 4.554, 3.117], [-10.389, 2.951, 3.117], [-6.233, 2.951, 3.117], [-2.078, 2.951, 3.117], [-8.311, 0.0, 5.194], [-10.389, 1.348, 5.194], [-4.156, 0.0, 5.194], [-6.233, 1.348, 5.194], [0.0, 0.0, 5.194], [-2.078, 1.348, 5.194], [-8.34, 4.513, 7.208], [-4.186, 4.546, 7.272], [-12.42, 4.552, 7.258], [-2.065, 2.995, 7.256], [-6.259, 2.911, 7.296], [-10.385, 2.868, 7.383], [-12.301, 5.968, 9.291], [-4.166, 5.905, 9.341], [-2.036, 1.291, 9.262], [-8.451, 5.826, 9.282], [-6.327, 1.255, 9.412], [-10.323, 1.52, 9.68], [-7.104, 3.303, 10.87], [-9.55, 4.406, 10.975], [-12.166, 4.571, 11.281], [-4.342, 4.459, 11.308], [-1.913, 2.735, 11.402], [-11.14, 2.19, 13.012], [-4.851, 2.229, 13.327], [-7.984, 5.314, 13.266], [-1.805, 5.299, 13.542], [-11.088, 5.214, 13.46], [-4.905, 5.264, 13.594], [-1.77, 2.259, 13.965], [-7.977, 2.323, 14.214], [-9.622, 3.794, 15.395], [-9.621, 0.762, 15.418], [-6.397, 3.806, 15.495], [-6.413, 0.772, 15.513], [-0.024, 3.754, 15.483], [-0.011, 0.767, 15.484], [-3.496, 3.757, 15.564], [-3.501, 0.776, 15.588], [-8.012, 5.201, 17.616], [-4.897, 2.277, 17.697], [-1.756, 5.194, 17.545], [-11.108, 2.27, 17.612], [-8.0, 2.25, 17.614], [-4.927, 5.219, 17.614], [-1.755, 2.242, 17.388], [-11.085, 5.213, 17.578], [-6.446, 0.782, 19.684], [-3.309, 3.737, 19.645], [-0.274, 0.792, 19.577], [-9.514, 3.742, 19.63], [-9.518, 0.783, 19.626], [-6.448, 3.74, 19.686], [-3.307, 0.789, 19.636], [-0.274, 3.736, 19.584], [-7.961, 5.21, 21.719], [-4.88, 2.25, 21.747], [-1.812, 5.215, 21.687], [-11.131, 2.261, 21.596], [-8.001, 2.26, 21.698], [-4.883, 5.204, 21.738], [-1.776, 2.267, 21.691], [-11.125, 5.212, 21.568]]}}, {"contact_face": "(110)", "contact_strains_percent": [-0.7, -1.1], "area_angstrom2": 73.6, "formula": "Al15As34In16La16Pd40", "electron_barrier_eV": 0.67, "hole_barrier_eV": 0.69, "interface_energy_J_per_m2": 0.08, "k_mesh": [4, 4, 1], "largest_force_eV_per_angstrom": 0.105, "relaxation_settled": true, "thickest_mixed_layer_angstrom": 3.0, "contact_atoms": 56, "contact_atoms_over_3.6_angstrom_from_the_semiconductors": 31, "structure_from_the_learned_potential": {"lattice_angstrom": [[4.156, 5.901, 0.0], [-8.311, 5.901, 0.0], [2.33, 1.156, 37.106]], "species": ["Pd", "Pd", "La", "Pd", "La", "La", "Pd", "Pd", "Pd", "Pd", "Pd", "Pd", "As", "La", "La", "La", "As", "Pd", "Pd", "Pd", "As", "As", "As", "In", "In", "In", "Al", "Al", "Al", "As", "As", "As", "As", "As", "As", "In", "In", "In", "Al", "As", "Al", "As", "Al", "As", "As", "As", "As", "In", "In", "In", "Al", "As", "Al", "As", "Al", "As", "As", "As", "As", "In", "In", "In", "Al", "As", "Al", "As", "Al", "As", "As", "As", "In", "In", "As", "In", "Al", "Al", "As", "Al", "La", "Pd", "As", "As", "As", "In", "Pd", "Pd", "La", "La", "La", "As", "Pd", "Pd", "Pd", "Pd", "Pd", "Pd", "Pd", "Pd", "Pd", "La", "La", "Pd", "La", "Pd", "Pd", "Pd", "Pd", "Pd", "Pd", "La", "La", "La", "Pd", "Pd", "Pd", "Pd", "Pd", "Pd", "Pd", "Pd", "Pd"], "cartesian_positions_angstrom": [[-1.004, 6.64, -15.192], [-2.452, 10.502, -15.142], [-3.743, 5.505, -15.066], [0.489, 2.548, -15.224], [1.772, 7.628, -15.105], [-5.135, 9.52, -15.028], [-1.205, 4.259, -14.01], [-0.646, 8.921, -13.778], [-5.967, 6.945, -13.769], [3.897, 6.166, -13.683], [-3.106, 7.875, -13.55], [1.23, 5.215, -13.6], [-2.933, 3.724, -12.361], [-2.35, 10.539, -11.944], [0.315, 2.713, -12.027], [-0.866, 6.508, -11.904], [-4.947, 8.078, -11.785], [1.962, 7.262, -11.761], [-3.717, 5.971, -11.429], [2.91, 4.718, -11.5], [-0.066, 4.536, -9.461], [-3.97, 10.676, -9.332], [-4.237, 4.612, -9.376], [-2.236, 2.867, -9.449], [-2.178, 8.58, -9.437], [-6.065, 9.122, -9.162], [-0.006, 5.809, -7.31], [-4.154, 5.876, -7.271], [-4.156, 11.885, -7.226], [2.03, 7.232, -7.31], [-6.194, 7.287, -7.299], [-2.063, 7.187, -7.239], [-4.156, 4.554, -5.194], [-4.156, 10.455, -5.194], [-0.0, 4.554, -5.194], [-2.078, 8.852, -5.194], [2.078, 2.951, -5.194], [-2.078, 2.951, -5.194], [-4.156, 5.901, -3.117], [-2.078, 7.249, -3.117], [4.156, 5.901, -3.117], [-6.233, 7.249, -3.117], [-0.0, 5.901, -3.117], [2.078, 7.249, -3.117], [-4.156, 4.554, -1.039], [-4.156, 10.455, -1.039], [-0.0, 4.554, -1.039], [-2.078, 8.852, -1.039], [2.078, 2.951, -1.039], [-2.078, 2.951, -1.039], [-4.156, 5.901, 1.039], [-2.078, 7.249, 1.039], [4.156, 5.901, 1.039], [-6.233, 7.249, 1.039], [-0.0, 5.901, 1.039], [2.078, 7.249, 1.039], [-4.156, 4.554, 3.117], [-4.156, 10.455, 3.117], [-0.0, 4.554, 3.117], [-2.078, 8.852, 3.117], [-6.233, 8.852, 3.117], [-2.078, 2.951, 3.117], [-4.156, 5.901, 5.194], [-2.078, 7.249, 5.194], [4.156, 5.901, 5.194], [-6.233, 7.249, 5.194], [0.0, 5.901, 5.194], [2.078, 7.249, 5.194], [-4.21, 4.486, 7.093], [-0.025, 4.566, 7.212], [-2.088, 2.872, 7.262], [-2.139, 8.779, 7.333], [-4.132, 10.485, 7.466], [-6.256, 8.832, 7.419], [-3.735, 5.612, 9.145], [0.871, 7.609, 9.355], [-1.753, 7.141, 9.477], [-3.844, 11.496, 9.83], [-0.474, 4.265, 10.077], [-4.122, 7.786, 10.197], [-6.581, 7.693, 10.011], [2.122, 5.937, 10.578], [-3.567, 3.749, 10.707], [-2.154, 8.865, 11.89], [0.335, 2.056, 12.288], [-3.157, 11.268, 12.291], [-4.338, 5.848, 12.649], [-5.625, 9.692, 12.698], [1.422, 7.772, 12.927], [-0.526, 4.305, 13.099], [-1.428, 6.608, 13.174], [-3.548, 8.116, 14.404], [-0.812, 9.128, 14.44], [-6.211, 7.222, 14.408], [3.534, 6.284, 14.433], [-2.458, 4.272, 14.665], [0.983, 5.408, 14.712], [-5.5, 9.602, 15.882], [-4.296, 5.792, 15.935], [-2.814, 10.641, 15.855], [-0.017, 2.822, 15.895], [1.354, 7.77, 16.026], [-1.439, 6.697, 16.071], [3.428, 6.224, 17.427], [-6.316, 7.216, 17.446], [-2.118, 4.284, 17.526], [0.658, 5.227, 17.504], [-3.492, 8.21, 17.463], [-0.754, 9.213, 17.469], [1.35, 7.717, 18.969], [-4.247, 5.756, 18.961], [-5.552, 9.669, 18.93], [-0.049, 2.771, 18.952], [-1.43, 6.749, 19.006], [-2.832, 10.67, 18.972], [0.627, 5.233, 20.364], [3.404, 6.234, 20.516], [-0.763, 9.192, 20.503], [-2.136, 4.309, 20.435], [-6.331, 7.22, 20.446], [-3.458, 8.183, 20.445]]}, "structure_relaxed_in_r2scan": {"lattice_angstrom": [[4.156, 5.901, 0.0], [-8.311, 5.901, 0.0], [2.383, 1.14, 37.162]], "species": ["Pd", "Pd", "La", "Pd", "La", "La", "Pd", "Pd", "Pd", "Pd", "Pd", "Pd", "As", "La", "La", "La", "As", "Pd", "Pd", "Pd", "As", "As", "As", "In", "In", "In", "Al", "Al", "Al", "As", "As", "As", "As", "As", "As", "In", "In", "In", "Al", "As", "Al", "As", "Al", "As", "As", "As", "As", "In", "In", "In", "Al", "As", "Al", "As", "Al", "As", "As", "As", "As", "In", "In", "In", "Al", "As", "Al", "As", "Al", "As", "As", "As", "In", "In", "As", "In", "Al", "Al", "As", "Al", "La", "Pd", "As", "As", "As", "In", "Pd", "Pd", "La", "La", "La", "As", "Pd", "Pd", "Pd", "Pd", "Pd", "Pd", "Pd", "Pd", "Pd", "La", "La", "Pd", "La", "Pd", "Pd", "Pd", "Pd", "Pd", "Pd", "La", "La", "La", "Pd", "Pd", "Pd", "Pd", "Pd", "Pd", "Pd", "Pd", "Pd"], "cartesian_positions_angstrom": [[-1.049, 6.617, -15.194], [-2.51, 10.529, -15.155], [-3.814, 5.537, -15.097], [0.389, 2.586, -15.231], [1.721, 7.605, -15.174], [-5.199, 9.518, -15.072], [-1.344, 4.259, -13.975], [-0.69, 8.935, -13.844], [-6.046, 6.984, -13.787], [3.805, 6.166, -13.682], [-3.152, 7.892, -13.562], [1.126, 5.228, -13.613], [-3.018, 3.601, -12.359], [-2.425, 10.556, -11.958], [0.307, 2.777, -12.071], [-0.886, 6.573, -11.87], [-4.963, 7.986, -11.802], [1.991, 7.221, -11.732], [-3.733, 5.849, -11.475], [2.869, 4.668, -11.558], [-0.027, 4.549, -9.482], [-3.949, 10.636, -9.328], [-4.192, 4.628, -9.348], [-2.205, 2.879, -9.428], [-2.08, 8.586, -9.453], [-6.026, 9.082, -9.183], [0.012, 5.821, -7.312], [-4.112, 5.904, -7.267], [-4.13, 11.853, -7.24], [2.063, 7.221, -7.296], [-6.184, 7.282, -7.294], [-2.029, 7.218, -7.233], [-4.156, 4.554, -5.194], [-4.156, 10.455, -5.194], [0.0, 4.554, -5.194], [-2.078, 8.852, -5.194], [2.078, 2.951, -5.194], [-2.078, 2.951, -5.194], [-4.156, 5.901, -3.117], [-2.078, 7.249, -3.117], [4.156, 5.901, -3.117], [-6.233, 7.249, -3.117], [0.0, 5.901, -3.117], [2.078, 7.249, -3.117], [-4.156, 4.554, -1.039], [-4.156, 10.455, -1.039], [0.0, 4.554, -1.039], [-2.078, 8.852, -1.039], [2.078, 2.951, -1.039], [-2.078, 2.951, -1.039], [-4.156, 5.901, 1.039], [-2.078, 7.249, 1.039], [4.156, 5.901, 1.039], [-6.233, 7.249, 1.039], [0.0, 5.901, 1.039], [2.078, 7.249, 1.039], [-4.156, 4.554, 3.117], [-4.156, 10.455, 3.117], [0.0, 4.554, 3.117], [-2.078, 8.852, 3.117], [-6.233, 8.852, 3.117], [-2.078, 2.951, 3.117], [-4.156, 5.901, 5.194], [-2.078, 7.249, 5.194], [4.156, 5.901, 5.194], [-6.233, 7.249, 5.194], [0.0, 5.901, 5.194], [2.078, 7.249, 5.194], [-4.199, 4.498, 7.112], [-0.014, 4.566, 7.204], [-2.09, 2.862, 7.275], [-2.138, 8.801, 7.311], [-4.127, 10.511, 7.462], [-6.238, 8.845, 7.4], [-3.778, 5.612, 9.182], [0.859, 7.616, 9.37], [-1.764, 7.126, 9.414], [-3.819, 11.542, 9.849], [-0.486, 4.247, 10.052], [-4.101, 7.788, 10.208], [-6.553, 7.744, 9.965], [2.113, 5.932, 10.595], [-3.61, 3.74, 10.744], [-2.173, 8.85, 11.925], [0.361, 2.038, 12.36], [-3.19, 11.24, 12.297], [-4.369, 5.81, 12.727], [-5.636, 9.689, 12.718], [1.455, 7.747, 12.95], [-0.516, 4.308, 13.066], [-1.434, 6.605, 13.17], [-3.545, 8.126, 14.436], [-0.784, 9.122, 14.463], [-6.228, 7.208, 14.434], [3.522, 6.229, 14.456], [-2.404, 4.268, 14.673], [0.932, 5.387, 14.726], [-5.518, 9.608, 15.902], [-4.289, 5.764, 15.952], [-2.819, 10.628, 15.916], [-0.022, 2.798, 15.929], [1.338, 7.751, 16.052], [-1.464, 6.72, 16.094], [3.4, 6.218, 17.435], [-6.31, 7.198, 17.478], [-2.118, 4.274, 17.545], [0.637, 5.232, 17.53], [-3.522, 8.206, 17.485], [-0.746, 9.204, 17.488], [1.335, 7.711, 19.006], [-4.246, 5.744, 18.991], [-5.561, 9.676, 18.956], [-0.044, 2.76, 18.975], [-1.452, 6.761, 19.045], [-2.835, 10.663, 18.997], [0.62, 5.243, 20.423], [3.395, 6.227, 20.543], [-0.749, 9.187, 20.565], [-2.133, 4.297, 20.468], [-6.31, 7.211, 20.492], [-3.496, 8.189, 20.503]]}}], "notes_on_the_results": {"notes": ["in cells 2 and 3 the two interfaces together are rich in the semiconductor's anions, as the search could choose among a face's endings and add atoms; a real contact with fewer to draw on could have another barrier", "in 2 of its 3 cells the two crystals have mixed, so the interface isn't abrupt: the barrier there is that of the mixed layer found, and not of the contact's own crystal and face, and the interface energy includes the heat of that reaction, as far as this thin cell and short search let it go", "the search could add or remove atoms at the chemical potentials given, as if from a reservoir, and the interface energy includes what that gained; had the two crystals been their only source, with pure elements left over or the alloy's proportions shifted, the same cells would give 0.68 J/m², or less if those elements reacted in turn"]}, "run_times": ["structure search with the learned potential PET-MAD, 3 runs (80 to 122 atoms): 394 to 562 s each on 16 vCPUs (Intel Xeon).", "r²SCAN relaxation of a contact's cell in our DFT code, 3 runs (80 to 122 atoms): 52 to 444 s each on 16 vCPUs (AMD EPYC, Intel Xeon).", "r²SCAN single point of a contact's cell in our DFT code, 2 runs (80 to 122 atoms): 69 to 236 s each on 16 vCPUs (AMD EPYC, Intel Xeon).", "r²SCAN single point of the bulk semiconductor in our DFT code (4 atoms): 5 s on 16 vCPUs (AMD EPYC).", "r²SCAN single points of the bulk references in our DFT code, 6 runs (1 to 4 atoms): 3 to 9 s each on 8 vCPUs (AMD EPYC, Intel Xeon).", "r²SCAN single points of the bulk references in our DFT code (1 atoms): 5 s on 16 vCPUs (AMD EPYC).", "r²SCAN single point of a contact's cell in our DFT code (121 atoms): 193 s on 32 vCPUs (Intel Xeon)."]}